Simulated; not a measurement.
{"formula": "Ni5Pt", "space_group": "P4/mmm", "property": "plasma frequency and Fermi velocity", "method": {"name": "r²SCAN", "program": "The DFT code and BoltzTraP2 26.3.1", "known_error": "In our tests on 28 metals, its plasma frequencies missed the measured ones by 13% in the median and were mostly too high, most of all in the magnets Fe and FeSn, at 1.7 and 2.6 times the measured."}, "notes": ["BoltzTraP2 interpolated the bands from 670 irreducible k-points. The sums over the Fermi surface are at 300 K, without spin–orbit coupling. The plasma frequency is Drude's, unscreened. All electrons are taken to have one mean free path λ, which isn't calculated. Correlations that make electrons heavier are left out.", "These are the figures of the magnetic order that is given, and can change much with that order.", "The remaining notes are on the crystal's structure and ground state.", "r²SCAN can give a metal moments that are too large, or that the real one lacks, and can choose the wrong order."], "caution": "The crystal's structure or ground state is in some doubt; see the notes after the results.", "values": {"plasma_frequency_eV": 6.8, "rms_fermi_velocity_1e5_m_per_s": 3.97, "resistivity_times_mean_free_path_1e-16_ohm_m2": 5.52, "lowest_plasma_frequency_eV": 6.12, "highest_plasma_frequency_eV": 7.11, "resistivity_times_mean_free_path_along_best_axis_1e-16_ohm_m2": 4.92, "resistivity_times_mean_free_path_along_worst_axis_1e-16_ohm_m2": 7.3, "spin_polarisation_of_current_percent": 27}, "structure": {"cell": {"a": 2.585, "c": 10.311}, "sites": [["Ni", "1a", 0, 0, 0], ["Ni", "2g", 0, 0, 0.3171], ["Ni", "2h", 0.5, 0.5, 0.1587], ["Pt", "1d", 0.5, 0.5, 0.5]], "relaxed_in": "r²SCAN", "starting_structure": "a calculated one from the Alexandria database"}, "ground_state": {"method": "r²SCAN", "program": "dft", "energy_above_hull_meV_per_atom": 62, "magnetic_order": "ferromagnetic"}, "notes_on_the_results": {"notes": ["The plasma frequency is 7.11 eV in the ab plane and 6.12 along c, with a root mean square of 6.80.", "The resistivity times λ is 4.92 × 10⁻¹⁶ Ω m² in the ab plane and 7.30 along c, with a harmonic mean of 5.52.", "The mean plasma frequency is 5.42 eV for the majority spin and 4.10 eV for the minority spin, which add in squares. In these sums the two spins have 0.16 and 1.14 states per eV and atom, with root-mean-square velocities of 9.13 and 2.55 × 10⁵ m/s. With one relaxation time, the current's spin polarisation is 27%, in favour of the majority spin.", "The remaining notes are on the crystal's structure and ground state.", "Another structure of this formula, one from Alexandria in space group Cmmm, lies 55 meV per atom below the crystal."]}, "run_times": {"this_property": ["r²SCAN single point with band energies, 6 runs (6 atoms, 1,568 k-points, spin-polarised): from 13 s (bands at 110 k-points) to 18 s (bands at 320 k-points) on 16 vCPUs (AMD EPYC), summing to 96 s.", "BoltzTraP2, band interpolation and Boltzmann transport, 3 runs (6 atoms, 21 bands): from 50 s (275 irreducible k-points) to 60 s (670 irreducible k-points) on 4 vCPUs (AMD EPYC), summing to 2.8 min.", "Together these used 37 vCPU-minutes."]}}